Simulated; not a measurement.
{"formula": "Sn3S4", "space_group": "R-3m", "property": "orbital make-up of the electronic states", "method": {"name": "r²SCAN+rVV10, with Löwdin's projections of the states", "program": "our DFT code", "known_error": "In our tests on 61 crystals, our DFT code and VASP agreed within 0.05 eV on a centre and 1 point on a share nine times in ten, but another choice of orbitals often changes a share by 10 to 60% of itself, and typically moves a centre by 0.1 eV, or by 0.3 for an early metal's d and 0.7 for a metal's p."}, "notes": ["Our DFT code projects the states on free atoms' orbitals, made orthogonal by Löwdin's method, and our own script averages over energy, so counts and shares are approximate.", "A shell's centre is the mean energy of the middle 80% of its filled states, over all its element's atoms, and its marks are the means around their 10% and 90% points. Its count includes its share of the bonds, so a formally empty shell has one too.", "Energies are from the Fermi level, and states are counted down to −17 eV. A shell may have gaps between its marks, so its centre is a mean and needn't be a level. Weight in a distant band can pull a mark far out, and the centre too.", "Densities of states are of both spins, and are converged to about 5%, except beside narrow peaks and in dips. Those at the Fermi level are averaged over about 0.1 eV, so beside a steep edge they take in its tail.", "The rest of the states lies in shells that aren't named, such as most elements' outer s, or in no orbital, as between the atoms.", "These states are calculated without spin–orbit coupling, which would split Sn 5p."], "structure": {"cell": {"a": 3.913, "c": 37.184}, "sites": [["Sn", "3a", 0, 0, 0], ["Sn", "6c", 0, 0, 0.2407], ["S", "6c", 0, 0, 0.1283], ["S", "6c", 0, 0, 0.3748]], "relaxed_in": "r²SCAN+rVV10", "starting_structure": "a calculated one from the Alexandria database"}, "values": {"filled_shells": {"Sn 5s": {"electrons_per_atom": 1.6, "centre_eV": -6.4, "lower_mark_eV": -11.3, "upper_mark_eV": -0.7}, "Sn 5p": {"electrons_per_atom": 1.8, "centre_eV": null, "lower_mark_eV": null, "upper_mark_eV": -1.8}, "S 3p": {"electrons_per_atom": 4.5, "centre_eV": -3.78, "lower_mark_eV": -7.1, "upper_mark_eV": -1.6}}, "states_at_the_fermi_level_per_eV_per_atom": 0.28, "mean_states_per_eV_per_atom_in_ranges_from_the_fermi_level": {"−1.5 to 0 eV": 0.31, "−0.3 to 0 eV": 0.3, "0 to 0.3 eV": 0.35, "0 to 1.5 eV": 0.2}, "shares_at_the_fermi_level_percent": {"S 3p": 52, "Sn 5s": 31, "Sn 5p": 12, "the rest": 5}, "states_at_the_fermi_level_per_eV_per_atom_of_its_element": {"Sn 5s": 0.2, "Sn 5p": 0.077, "S 3p": 0.26}}, "ground_state": {"method": "r²SCAN+rVV10", "program": "our DFT code", "energy_above_hull_meV_per_atom": 97, "magnetic_order": "none"}, "notes_on_the_results": {"notes": ["Part of Sn 5p lies far down, among the s bands, which pull its lower mark down to −13.9 eV, and can pull its centre too, which comes out at −5.75 eV, so neither is given as a value.", "Within 1.5 eV of the Fermi level the density of states, per eV and atom and averaged over about 0.1 eV, is highest (0.54) at +0.35 eV. It stays above half of that from +0.08 to +0.62 eV. Unaveraged, it is under 0.002, as in a gap or a very light band, from about +0.83 to +1.03 eV."]}, "run_times": {"this_property": ["Our DFT code, r²SCAN+rVV10 single point with density of states (7 atoms, 11×11×11 k-mesh, 19×19×19 k-mesh for the density of states): 21 s on 16 vCPUs (AMD EPYC)."]}}